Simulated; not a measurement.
{"formula": "ThS", "space_group": "Fm-3m", "property": "band gap", "method": {"name": "HSE06, without phonons or spin–orbit coupling", "program": "dft", "known_error": "In our tests HSE06 closed several narrow gaps, of up to 0.3 eV, and an optical one of 0.75 eV. A zero can also be false where the real crystal has a lower symmetry."}, "notes": ["The calculation keeps the crystal's symmetry, so it could miss a gap that needs orbitals or charges to order, or atoms to pair."], "structure": {"cell": {"a": 5.723}, "sites": [["Th", "4a", 0, 0, 0], ["S", "4b", 0.5, 0.5, 0.5]], "relaxed_in": "r²SCAN", "starting_structure": "a measured one from the Crystallography Open Database"}, "values": {"band_gap_eV": 0.0, "band_gap_with_spin_orbit_eV": null}, "measured": ["Measured: band gap 0 eV (a metal, no gap)."], "ground_state": {"method": "r²SCAN", "program": "dft", "energy_above_hull_meV_per_atom": 0, "band_gap_eV": 0.0, "band_gap_with_spin_orbit_eV": 0.0, "magnetic_order": "none"}, "notes_on_the_results": {"notes": ["HSE06 with spin–orbit coupling wasn't run, since so plain a metal would have no gap with it either."]}, "run_times": {"this_property": ["HSE06 single point with band energies (2 atoms, 7×7×7 k-mesh, bands at 4 k-points): 17 s on 16 vCPUs (AMD EPYC)."]}}